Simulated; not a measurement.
{"formula": "UH4I5", "space_group": "I4", "property": "Bader charges", "method": {"name": "r²SCAN+rVV10, with Bader's analysis of the density", "program": "our DFT code", "known_error": "In our tests on over 100 crystals, our DFT code's and VASP's mean charges of an element differed by 0.01 e in the median, and by about 0.3 e at most, in perchlorates, where our DFT code's match a calculation with all the electrons."}, "notes": ["Sites are numbered by element in the order of the structure's list, and are given only where an element's atoms differ by 0.05 e or more.", "A Bader charge is not an oxidation state: in a salt it's usually smaller, and in an alloy it also counts how the atoms share the space.", "Our own script averages the atoms' charges, and gives any maximum of the density on a bond between two like atoms of a non-metal or metalloid to those atoms.", "The values leave out spin–orbit coupling.", "The remaining notes are on the crystal's structure and ground state.", "A partly filled 5f shell has several states in r²SCAN, and a calculation can end in one that is up to 0.1 eV per atom above the lowest, with another gap and another ranking of the magnetic orders.", "The ground state's moments on uranium are the spins alone, without the orbital moments that spin–orbit coupling brings. The real moments on uranium, and their order, may be quite different, or they may vanish.", "r²SCAN puts the filled 5f levels of uranium too high and the empty ones too low, so the real gap may be much wider than r²SCAN's, as it was by 1.5 to 2 eV in our tests of three dioxides.", "r²SCAN+rVV10 can choose the wrong magnetic order, or give one to a crystal that really has none."], "values": {"mean_charges_e": {"U": 1.96, "H": -0.01, "I": -0.39}, "charges_of_unlike_sites_e": {"I1": -0.48, "I2": -0.36}, "mean_basin_volumes_Å3": {"U": 20.7, "H": 9.8, "I": 51.9}}, "structure": {"cell": {"a": 10.753, "c": 6.085}, "sites": [["U", "2a", 0, 0, 0], ["H", "8c", 0.0118, 0.4675, 0.2479], ["I", "2a", 0, 0, 0.4998], ["I", "8c", 0.1283, 0.2338, 0.9994]], "relaxed_in": "r²SCAN+rVV10", "starting_structure": "a calculated one from the Alexandria database"}, "ground_state": {"method": "r²SCAN+rVV10", "program": "our DFT code", "energy_above_hull_meV_per_atom": 64, "magnetic_order": "antiferromagnetic"}, "notes_on_the_results": {"notes": ["The basins leave out 9% of the cell, where the density is under 0.001 electrons per bohr³."]}, "run_times": {"this_property": ["Our DFT code, r²SCAN+rVV10 single point with Bader charges (20 atoms, 96 k-points, spin-polarised): 4.8 min on 16 vCPUs (Intel Xeon)."]}}